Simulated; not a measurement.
{"formula": "Zr6InBi2", "space_group": "P-62m", "property": "electric field gradients and quadrupole couplings", "method": {"name": "r²SCAN", "program": "dft", "known_error": "In our tests on 74 crystals, 83 quadrupole couplings of various elements lay typically 10% from the measured ones, and within 25% four times in five, though small ones can be far off."}, "notes": ["The gradients are for atoms at rest. Vzz is the tensor's principal value of largest size. A coupling is the size of eQVzz/h, for the isotope's tabulated quadrupole moment Q (Stone, IAEA, INDC(NDS)-0833, 2021, and for Bi arXiv:2503.19488). A site's number counts its element's sites in the structure's order. The gradients are calculated with harder PAW data than usual, which can change the gradients at elements other than Bi by about a tenth.", "Spin–orbit coupling is left out, which can move the gradients at and beside In and Bi. In our tests it moved some heavy elements' by next to nothing, and Bi's in Bi₂Se₃ by over half."], "caution": "Some of these results are doubtful; see the notes after them.", "values": {"sites": {"Zr1": {"Vzz_1e21_V_per_m2": -8.14, "asymmetry": 0.5, "isotope": "91Zr", "quadrupole_coupling_size_MHz": 34.6, "highest_NQR_line_MHz": 9.94}, "Zr2": {"Vzz_1e21_V_per_m2": 1.87, "asymmetry": 0.91, "isotope": "91Zr", "quadrupole_coupling_size_MHz": 7.94, "highest_NQR_line_MHz": 2.13}, "In": {"Vzz_1e21_V_per_m2": -9.15, "asymmetry": 0.0, "isotope": "115In", "quadrupole_coupling_size_MHz": 171, "highest_NQR_line_MHz": 28.5}, "Bi": {"Vzz_1e21_V_per_m2": 11.9, "asymmetry": 0.0, "Vzz_axis": "along c", "isotope": "209Bi", "quadrupole_coupling_size_MHz": 121, "highest_NQR_line_MHz": 20.2}}}, "structure": {"cell": {"a": 7.809, "c": 4.044}, "sites": [["Zr", "3f", 0.4031, 0, 0], ["Zr", "3g", 0.7492, 0, 0.5], ["In", "1a", 0, 0, 0], ["Bi", "2d", "1/3", "2/3", 0.5]], "relaxed_in": "r²SCAN", "starting_structure": "a calculated one from the Open Quantum Materials Database"}, "ground_state": {"method": "r²SCAN", "program": "dft", "energy_above_hull_meV_per_atom": 13, "magnetic_order": "none"}, "notes_on_the_results": {"notes": ["By Löwdin's projections, Bi's p orbital along the axis of Vzz holds 1.23 electrons, and the two across it 1.26 each on average. These counts move charge from anions to cations, so they compare only between sites with like neighbours, and to about 0.03 electron. In our tests an imbalance of under 0.2 electron followed the gradient poorly.", "At Zr1, Zr2 and In, a coarser mesh of k-points may change the gradient by up to a quarter, or by 0.04 × 10²¹ V/m² where it is small.", "Where the asymmetry is near 1, Vzz's sign and axis say little."]}, "run_times": {"this_property": ["r²SCAN single point with electric field gradients (9 atoms, 2,420 k-points, 800 eV cutoff): 68 s on 16 vCPUs (AMD EPYC).", "r²SCAN single point with electric field gradients (9 atoms, 1,024 k-points, 800 eV cutoff): 1.7 min on 4 vCPUs (AMD EPYC).", "r²SCAN single point (9 atoms, 588 k-points): 31 s on 4 vCPUs (AMD EPYC).", "Together these used 27 vCPU-minutes."]}}